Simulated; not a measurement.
{"formula": "TiSn2O6", "space_group": "P4_2/mnm", "property": "quasiparticle band gap", "method": {"name": "G₀W₀ from r²SCAN with the DFT code's correction for the incomplete basis, without phonons or spin–orbit coupling, but for the values that name the coupling", "program": "The DFT code, with the basis correction from", "known_error": "In our tests on 28 compounds of Ti, V or Cr, G₀W₀ from r²SCAN with the basis correction and the self-energy's diagonal alone missed 9 measured band gaps by 0.3 eV on average (by 6% in the median) and by 0.9 at worst, and was too wide in 7 and too narrow in 2. It lay from 0.27 eV below to 2.61 eV above the 19 measured optical gaps, which excitons can lower, and differed from them by 32% in the median. Spin–orbit coupling was included in 24 of those tests."}, "notes": ["For the gap with spin–orbit coupling, each band edge is moved as the coupling moves it in r²SCAN.", "Excitons absorb light below this gap: by some tens of meV in a covalent semiconductor, by up to several tenths of an eV in an oxide, and by 1 to 4 eV where molecular ions or separate groups, such as NO₂⁻ or VO₄³⁻, hold them."], "values": {"band_gap_eV": 3.73, "gap_type": "direct", "valence_top_at": "Γ", "conduction_bottom_at": "Γ", "least_direct_gap_eV": 3.73, "numerical_error_eV": 0.25, "quasiparticle_weight_at_valence_top": 0.75, "quasiparticle_weight_at_conduction_bottom": 0.75, "gap_between_the_same_states_in_r²SCAN_eV": 2.23, "gap_between_the_same_states_with_bare_exchange_eV": 15.4, "band_gap_with_spin_orbit_eV": 3.73, "least_direct_gap_with_spin_orbit_eV": 3.73}, "structure": {"cell": {"a": 4.704, "c": 9.383}, "sites": [["Ti", "2a", 0, 0, 0], ["Sn", "4e", 0, 0, 0.3338], ["O", "4f", 0.2971, 0.2971, 0], ["O", "8j", 0.3089, 0.3089, 0.3395]], "relaxed_in": "r²SCAN", "starting_structure": "a calculated one from the Open Quantum Materials Database"}, "ground_state": {"method": "r²SCAN", "program": "dft", "energy_above_hull_meV_per_atom": 33, "band_gap_eV": 2.23, "band_gap_with_spin_orbit_eV": 2.23, "magnetic_order": "none"}, "notes_on_the_results": {"notes": ["On 32 k-points, with the screening and the empty bands cut off at 100 eV, G₀W₀'s gap is an unconverged 3.67 eV between the final edge states. Extrapolating the mesh, from 18 and 32 points, changes that by +0.01 eV. The DFT code's own correction for the incomplete basis, taken from two further runs on that finer mesh, one without it and one with it and with the program's own choice of bands and screening cutoff, changes it by +0.05 eV. The numerical error is about ±0.25 eV, mostly from the basis. The basis's share of that error isn't measured for this crystal, but is taken as 40% of the correction, and at least 0.25 eV.", "The compact d levels of Ti converge very slowly with the basis in GW, so where they form a band edge, the gap rests on the DFT code's correction for that basis, and may be off by a few tenths of an eV. Its accuracy isn't established for Ti, where the error may be larger.", "Spin–orbit coupling changes r²SCAN's gap by under 0.02 eV.", "As is usual, this G₀W₀ takes only the self-energy's diagonal, and linearises the quasiparticle equation. The weights Z are from the runs without the basis correction.", "The DFT code gives the quasiparticle levels and their correction for the basis, and our own scripts extrapolate them in k-points and interpolate them onto a denser mesh of k-points."]}, "run_times": {"this_property": ["G₀W₀@r²SCAN quasiparticle energies with their ground state, 2 runs (18 atoms, 547 bands, 100 eV screening cutoff): 19 s (18 k-points) and 38 s (32 k-points) on 4 vCPUs (AMD EPYC).", "r²SCAN single point with band energies (18 atoms, 75 k-points, bands at 8 k-points): 9 s on 4 vCPUs (Intel Xeon Platinum 8488C).", "G₀W₀@r²SCAN quasiparticle energies without the basis correction, with their ground state (18 atoms, 32 k-points, 547 bands, 100 eV screening cutoff): 3.9 min on 4 vCPUs (Intel Xeon).", "G₀W₀@r²SCAN quasiparticle energies with the basis correction, with their ground state (18 atoms, 32 k-points, 381 bands, 101 eV screening cutoff): 3.5 min on 4 vCPUs (Intel Xeon).", "r²SCAN+SOC single point with band energies (18 atoms, 75 k-points, with a search for the band edges over many further k-points): 9 s on 16 vCPUs (AMD EPYC).", "Together these used 37 vCPU-minutes."]}}